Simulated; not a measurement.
{"formula": "CsAg2GaF6", "space_group": "R-3", "property": "electric field gradients and quadrupole couplings", "method": {"name": "r²SCAN", "program": "dft", "known_error": "In our tests on 74 crystals, 83 quadrupole couplings of various elements lay typically 10% from the measured ones, and within 25% four times in five, though small ones can be far off."}, "notes": ["The gradients are for atoms at rest. Vzz is the tensor's principal value of largest size. A coupling is the size of eQVzz/h, for the isotope's tabulated quadrupole moment Q (Stone, IAEA, INDC(NDS)-0833, 2021).", "The remaining notes are on the crystal's structure and ground state.", "r²SCAN puts Cu's and Ag's filled d levels too high, so such a compound's gap is typically 1 to 2 eV too narrow, and can close."], "values": {"sites": {"Cs": {"Vzz_1e21_V_per_m2": 5.41, "asymmetry": 0.0, "isotope": "133Cs", "quadrupole_coupling_size_MHz": 0.449, "highest_NQR_line_MHz": 0.096}, "Ag": {"Vzz_1e21_V_per_m2": 4.07, "asymmetry": 0.0}, "Ga": {"Vzz_1e21_V_per_m2": -0.25, "asymmetry": 0.0, "Vzz_axis": "along c", "isotope": "69Ga", "quadrupole_coupling_size_MHz": 1.03, "highest_NQR_line_MHz": 0.517}, "F": {"Vzz_1e21_V_per_m2": 9.26, "asymmetry": 0.24}}}, "structure": {"cell": {"a": 6.321, "c": 14.742}, "sites": [["Cs", "3a", 0, 0, 0], ["Ag", "6c", 0, 0, 0.2798], ["Ga", "3b", 0, 0, 0.5], ["F", "18f", 0.0464, 0.2632, 0.4244]], "relaxed_in": "r²SCAN", "starting_structure": "a calculated one from the Alexandria database"}, "ground_state": {"method": "r²SCAN", "program": "dft", "energy_above_hull_meV_per_atom": 47, "magnetic_order": "none"}, "notes_on_the_results": {"notes": ["By Löwdin's projections, Ga's p orbital along the axis of Vzz holds 0.39 electrons, and the two across it 0.37 each on average. These counts move charge from anions to cations, so they compare only between sites with like neighbours, and to about 0.03 electron. In our tests an imbalance of under 0.2 electron followed the gradient poorly."]}, "run_times": {"this_property": ["r²SCAN single point with electric field gradients (10 atoms, 6×6×6 k-mesh): 16 s on 4 vCPUs (Intel Xeon).", "r²SCAN single point (10 atoms, 6×6×6 k-mesh): 17 s on 4 vCPUs (Intel Xeon).", "Together these used 2.2 vCPU-minutes."]}}